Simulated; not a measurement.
{"formula": "C14H17ClO3S", "space_group": "P2_1", "property": "spin–orbit splittings at the band edges", "method": {"name": "r²SCAN with spin–orbit coupling", "program": "dft", "known_error": "In our tests on 11 semiconductors with no atom heavier than tellurium, r²SCAN's split-off energies were typically 5% under the measured ones (in Carrier and Wei, arXiv:cond-mat/0403409), while its gaps are usually too narrow, and its spin splittings have had only one test against measurement (Sakano et al., arXiv:1205.3005)."}, "notes": ["The bands, and so the gap, were made self-consistent with spin–orbit coupling, with no atom moved.", "Coordinates of k are in the reciprocal axes of the conventional cell.", "The remaining notes are on the crystal's structure and ground state.", "In a crystal of molecules, the gap in r²SCAN+rVV10 was typically 35 to 45% narrower than by G₀W₀ in our tests."], "values": {"r²SCAN_gap_without_the_coupling_eV": 3.89, "r²SCAN_gap_with_the_coupling_eV": 3.89, "valence_top_at": "zone-boundary point k = (0.5, 0, 0)", "conduction_bottom_at": "zone-boundary point k = (0, 0, 0.5)", "valence_spin_splitting_meV": 0, "valence_spin_splitting_coefficient_α_eV_Å": "under 0.05", "conduction_spin_splitting_meV": 0, "conduction_spin_splitting_coefficient_α_eV_Å": "under 0.05"}, "structure": {"cell": {"a": 6.767, "b": 8.225, "c": 12.719, "beta": 98.34}, "sites": [["C", "2a", 0.0141, 0, 0.4111], ["C", "2a", 0.0292, 0.0223, 0.9209], ["C", "2a", 0.0247, 0.4247, 0.4962], ["C", "2a", 0.1406, 0.5675, 0.6591], ["C", "2a", 0.183, 0.9317, -0.0018], ["C", "2a", 0.2194, 0.4178, 0.4733], ["C", "2a", 0.2517, 0.0505, 0.0884], ["C", "2a", 0.3366, 0.5594, 0.6369], ["C", "2a", 0.3615, 0.8194, 0.2222], ["C", "2a", 0.375, 0.4856, 0.5429], ["C", "2a", 0.3885, 0.0931, 0.7219], ["C", "2a", 0.3941, 0.4483, 0.8704], ["C", "2a", 0.4122, 0.9817, 0.1738], ["C", "2a", 0.4897, 0.1963, 0.8117], ["H", "2a", 0.0958, 0.8717, 0.5585], ["H", "2a", 0.0989, 0.5529, 0.0402], ["H", "2a", 0.0953, 0.1298, 0.8904], ["H", "2a", 0.1104, 0.6279, 0.7307], ["H", "2a", 0.1102, 0.8262, 0.0287], ["H", "2a", 0.1651, 0.0094, 0.3927], ["H", "2a", 0.1225, 0.0861, 0.1255], ["H", "2a", 0.2072, 0.7833, 0.1961], ["H", "2a", 0.2505, 0.3588, 0.4013], ["H", "2a", 0.2853, 0.0068, 0.7495], ["H", "2a", 0.3091, 0.1698, 0.6593], ["H", "2a", 0.31, 0.1604, 0.0551], ["H", "2a", 0.3293, 0.7722, 0.924], ["H", "2a", 0.3817, 0.8263, 0.3087], ["H", "2a", 0.4448, 0.6208, 0.1216], ["H", "2a", 0.5033, 0.0241, 0.6892], ["H", "2a", 0.5264, 0.4816, 0.5244], ["O", "2a", 0.2927, 0.5458, 0.9105], ["O", "2a", 0.337, 0.295, 0.8535], ["O", "2a", 0.3512, 0.882, 0.9523], ["S", "2a", 0.4659, 0.1462, 0.2735], ["Cl", "2a", 0.0661, 0.402, 0.193]], "relaxed_in": "r²SCAN+rVV10", "starting_structure": "a measured one from the Crystallography Open Database"}, "ground_state": {"method": "r²SCAN+rVV10", "program": "dft", "energy_above_hull_meV_per_atom": 167, "magnetic_order": "none"}, "notes_on_the_results": {"notes": ["Without the coupling, neither edge is a threefold level that lies clear of the other bands, so no split-off energy is given.", "Spins at the valence edge: the band's two branches lie within 1 meV of each other. Near the zone-boundary point k = (0.5, 0, 0) they have no splitting that is linear in k, or one with a coefficient under 0.05 eV Å.", "Spins at the conduction edge: the band's two branches lie within 1 meV of each other. Near the zone-boundary point k = (0, 0, 0.5) they have no splitting that is linear in k, or one with a coefficient under 0.05 eV Å."]}, "run_times": {"this_property": ["r²SCAN single point, 2 runs (72 atoms): 11 s (18 k-points) and 28 s (75 k-points) on 16 vCPUs (AMD EPYC).", "r²SCAN single point with band energies, 3 runs (72 atoms, 18 k-points): from 20 s (bands at 14 k-points) to 55 s (bands at 79 k-points) on 16 vCPUs (AMD EPYC), summing to 1.9 min.", "r²SCAN+SOC single point with band energies (72 atoms, 18 k-points, with a search for the band edges over many further k-points): 3.3 min on 16 vCPUs (Intel Xeon).", "Together these used 93 vCPU-minutes."]}}